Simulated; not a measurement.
{"title": "Diffusion of C through Ru₂Al₃, as an interstitial", "series": ["C in intermetallic compounds, between the sites", "Light impurities in Ru₂Al₃, between the sites"], "method": "Plane-wave PAW DFT in VASP 6.6.1, in a neutral periodic cell of the ideal crystal, of fixed size, with no spin–orbit coupling. The supercells have no spin, though PBEsol tested the guest's main structures for a moment. The learned potentials PET-MAD-S 1.6 and PET-OMat-S 1.0 proposed structures and shaped the optimiser's steps, and give none of the values. r²SCAN relaxed them with quicker settings: a coarse 2×2×2 k-mesh, a smearing of 0.2 eV, a cutoff of 400 eV, and softer PAW datasets, some with fewer semicore shells. Those also gave the guest's force constants, by central differences with the host held still. Its final energies are single points at 500 eV, with the recommended or harder datasets, on a 5×5×5 mesh in the coarse mesh's density (Harris's energy), extrapolated from a smearing of 0.1 eV to none. For those each structure was given any symmetry that it had within 0.1 Å, and stretched to those datasets' lattice, which was relaxed at 800 eV. r²SCAN+rVV10, PBEsol and RPBE gave single points at those structures on the coarse mesh, stretched to each one's own lattice (for r²SCAN+rVV10 only to first order, by the pressure), and take r²SCAN's correction for the mesh and its force constants. Each relaxed its own gases and elements.", "search": "Between them the potentials found 16 forms and tried 119 paths. r²SCAN's runs on those that could matter numbered 25 for single points, 1 for relaxations and 7 for searches for saddles. Each new saddle that converged was followed down to its ends. Twenty random cases were searched again, harder and from another seed but with the same potentials. They gave no path that was over 0.02 eV (1%) lower. The guest may push out a host atom that stays near, but the crystal has no other defect. In a real film, grain boundaries are often much faster than the lattice.", "definitions": "A migration barrier is the highest saddle of the lowest path found on which the guest can travel without end in those directions, over its lowest form. Directions are on the conventional cell's three axes. The diffusivity is a lone interstitial's, from harmonic transition-state theory for each hop found, summed over the crystal's network of them. It counts only the guest's own vibrations, and leaves out the host's, tunnelling, recrossing, expansion, melting and changes of phase. The theory fails where a barrier is under a few kT, and an error of 0.1 eV is 0.75 decades at 400 °C. The activation energy and D₀ are those of the tangent to ln D against 1/kT. The permeability is the interstitials' steady flux times a film's thickness, with 1 bar of each named gas on one side and no guest on the other. It assumes a dilute solution, surfaces in equilibrium with the gases, and that no compound of the guest forms, so under a reactive gas it's only a coefficient, to be scaled down to the guest's real activity. A relaxation volume is the defect's swelling of the crystal at a fixed shape: the rise in the cell's pressure times its volume, over the bulk modulus for an even scaling of the perfect crystal. A free crystal's can differ much where the crystal is anisotropic or its atoms shift under pressure, and a small one even in sign. The strain energy is roughly what the even swelling would release, and hasn't been taken off.", "known_errors": "The main method was set against measurements of B, C, N or O in compounds: 1 of its activation energies was off by 8% (0.17 eV too high). That had too few cases for a verdict. Any other quantity here is unchecked. In tests, a still finer mesh moved barriers by up to 0.04 eV (3%) in eight cases, harder datasets at 600 eV by up to 0.01 eV (1%) in six, and a self-consistent density by as much in five. The fine mesh's own correction can be 0.2 eV (about 10%), so the path that the coarse one chose may not be quite the lowest. The cell's size wasn't tested. Relaxation volumes come from the coarse mesh, and were up to 12% off for five interstitials, and probably about 20% for copper's vacancy, though one doubtful test gave 50%. A hop that seemed to lie well under the highest had only one single point, which can miss its top.", "host": {"name": "Ru₂Al₃", "structure": "Os₂Al₃ type", "space_group": "I4/mmm (139)", "r²SCAN lattice constants, Å": [3.077, 3.077, 14.277], "r²SCAN bulk modulus, under a uniform stretch with no relaxation, GPa": 199, "supercell": "125 sites, about 13 Å or more from their images", "formation energy, eV per atom": {"r²SCAN": -0.78, "r²SCAN+rVV10": -0.76, "PBEsol": -0.67, "RPBE": -0.68}, "r²SCAN mean Bader charges, e": {"Ru": -2.85, "Al": 1.9}}, "traps": "In r²SCAN, the Al vacancy binds this guest by 2.29 eV. In r²SCAN, the Ru vacancy binds this guest by 0.60 eV. That vacancy isn't a plain one: with the guest a host atom takes another element's site. Such traps lower the effective diffusivity, but not the steady permeation by interstitials.", "values": {"migration barrier along [0 0 1], eV": {"static": {"r²SCAN": 1.94, "r²SCAN+rVV10": 1.98, "PBEsol": 1.9, "RPBE": 1.68}, "with zero-point energies": {"r²SCAN": 1.92, "r²SCAN+rVV10": 1.96, "PBEsol": 1.88, "RPBE": 1.66}}, "migration barrier in all three dimensions, eV": {"static": {"r²SCAN": 1.94, "r²SCAN+rVV10": 1.98, "PBEsol": 1.96, "RPBE": 1.72}, "with zero-point energies": {"r²SCAN": 1.92, "r²SCAN+rVV10": 1.96, "PBEsol": 1.92, "RPBE": 1.68}}, "agreement": "r²SCAN, r²SCAN+rVV10, PBEsol and RPBE put the lowest static barrier from 1.68 to 1.98 eV, a spread of 15% of r²SCAN's value.", "diffusivity in the fastest direction": {"direction, in r²SCAN at 400 °C": "along [0 0 1]", "log₁₀ D, with D in m²/s": {"100 °C": {"r²SCAN": -31.6, "r²SCAN+rVV10": -32.2, "PBEsol": -31.2, "RPBE": -28.2}, "400 °C": {"r²SCAN": -20.0, "r²SCAN+rVV10": -20.3, "PBEsol": -19.7, "RPBE": -18.1}, "800 °C": {"r²SCAN": -14.6, "r²SCAN+rVV10": -14.8, "PBEsol": -14.4, "RPBE": -13.4}}, "activation energy at 400 °C, eV": {"r²SCAN": 1.94, "r²SCAN+rVV10": 1.98, "PBEsol": 1.9, "RPBE": 1.68}, "log₁₀ D₀ at 400 °C, with D₀ in m²/s": {"r²SCAN": -5.5, "r²SCAN+rVV10": -5.5, "PBEsol": -5.5, "RPBE": -5.5}}, "diffusivity in the slowest direction": {"direction, in r²SCAN at 400 °C": "within the (0 0 1) plane", "log₁₀ D, with D in m²/s": {"100 °C": {"r²SCAN": -32.2, "r²SCAN+rVV10": -32.7, "PBEsol": -32.5, "RPBE": -29.2}, "400 °C": {"r²SCAN": -20.6, "r²SCAN+rVV10": -20.8, "PBEsol": -20.7, "RPBE": -18.9}, "800 °C": {"r²SCAN": -15.1, "r²SCAN+rVV10": -15.3, "PBEsol": -15.2, "RPBE": -14.1}}, "activation energy at 400 °C, eV": {"r²SCAN": 1.94, "r²SCAN+rVV10": 1.98, "PBEsol": 1.96, "RPBE": 1.72}, "log₁₀ D₀ at 400 °C, with D₀ in m²/s": {"r²SCAN": -6.0, "r²SCAN+rVV10": -6.0, "PBEsol": -6.0, "RPBE": -6.0}}, "log₁₀ of the permeability in the fastest direction, in atoms m⁻¹ s⁻¹": {"under CH₄ and H₂": {"100 °C": {"r²SCAN": -34.6, "r²SCAN+rVV10": -33.5, "PBEsol": -31.6, "RPBE": -31.2}, "400 °C": {"r²SCAN": -6.7, "r²SCAN+rVV10": -6.0, "PBEsol": -5.0, "RPBE": -4.8}, "800 °C": {"r²SCAN": 6.6, "r²SCAN+rVV10": 6.9, "PBEsol": 7.6, "RPBE": 7.7}}}}, "the lowest form, in r²SCAN": {"form": "The guest lies 1.54 Å from the nearest site, which is one of Al.", "guest's nearest atoms' distances, Å": {"Al": [1.96, 1.96], "Ru": [2.07, 2.07, 2.07, 2.07]}, "guest's Bader charge, e": -1.59, "guest's Bader volume, Å³": 10.1, "quanta of the guest's vibrations, meV": [67, 68, 95], "relaxation volume, Å³": 8.0, "strain energy of the fixed cell, eV": 0.02, "atoms around the guest (x y z from it, Å)": "Al 0.00 1.96 0.00; Al 0.00 -1.96 0.00; Ru -1.48 0.00 -1.46; Ru 1.48 0.00 -1.46; Ru -1.48 0.00 1.46; Ru 1.48 0.00 1.46; Al 0.00 1.59 -2.81; Al 0.00 -1.59 -2.81; Al 0.00 1.59 2.81; Al 0.00 -1.59 2.81; Al -3.08 1.58 0.00; Al 3.08 1.58 0.00; Al -3.08 -1.58 0.00; Al 3.08 -1.58 0.00"}, "the highest saddle for travel along [0 0 1], in r²SCAN": {"on a hop in which": "the guest moves 1.56 Å", "form": "The guest lies 1.65 Å from the nearest site, which is one of Al.", "guest's nearest atoms' distances, Å": {"Ru": [1.82, 1.82], "Al": [1.98, 1.98]}, "guest's Bader charge, e": -1.66, "guest's Bader volume, Å³": 11.6, "quanta of the guest's vibrations across the path, meV": [76, 109], "relaxation volume, Å³": 12.7, "strain energy of the fixed cell, eV": 0.06, "atoms around the guest (x y z from it, Å)": "Ru -1.70 0.00 0.65; Ru 1.70 0.00 0.65; Al 0.00 1.85 -0.70; Al 0.00 -1.85 -0.70; Al -1.53 0.00 -2.18; Al 1.53 0.00 -2.18; Al 0.00 1.62 2.20; Al 0.00 -1.62 2.20"}, "the highest saddle for travel in all three dimensions, in r²SCAN": {"on a hop in which": "the guest moves 1.54 Å", "form": "The guest lies 1.36 Å from the nearest site, which is one of Ru.", "guest's nearest atoms' distances, Å": {"Ru": [1.82], "Al": [1.88, 2.04, 2.04]}, "guest's Bader charge, e": -2.05, "guest's Bader volume, Å³": 13.2, "quanta of the guest's vibrations across the path, meV": [54, 108], "relaxation volume, Å³": 10.8, "strain energy of the fixed cell, eV": 0.04, "atoms around the guest (x y z from it, Å)": "Ru 0.49 0.00 1.75; Al 0.31 0.00 -1.85; Al -1.19 -1.66 0.02; Al -1.19 1.66 0.02; Al 1.85 -1.53 0.05; Al 1.85 1.53 0.05; Ru -2.63 0.00 1.30; Al -2.69 0.00 -1.58; Ru 0.37 -3.07 1.36; Ru 0.37 3.07 1.36; Al 0.37 3.09 -1.59; Al 0.37 -3.09 -1.59"}, "path": {"about": "These hops can be repeated without end, with any steps between forms that differ by under 0.35 Å, which are taken to have no barrier and aren't listed. Energies here are r²SCAN's with the quicker settings, which can be 0.1 eV or more off, over form A, which is the lowest. A form with no energy wasn't fully relaxed in DFT, and its shape may be a learned potential's.", "forms": {"A": {"energy, eV": 0.0, "form": "The guest lies 1.54 Å from the nearest site, which is one of Al.", "guest's nearest atoms' distances, Å": {"Al": [1.96, 1.96], "Ru": [2.07, 2.07, 2.07, 2.07]}}, "B": {"energy, eV": null, "form": "The guest lies 1.54 Å from the nearest site, which is one of Ru.", "guest's nearest atoms' distances, Å": {"Ru": [1.78, 1.78], "Al": [2.14, 2.15, 2.21, 2.21]}}, "C": {"energy, eV": null, "form": "The guest lies 1.55 Å from the nearest site, which is one of Al.", "guest's nearest atoms' distances, Å": {"Al": [1.9, 1.9, 2.04, 2.04], "Ru": [2.06, 2.07]}}, "D": {"energy, eV": null, "form": "The guest lies 1.73 Å from the nearest site, which is one of Al.", "guest's nearest atoms' distances, Å": {"Al": [1.96, 1.96, 1.96, 1.96], "Ru": [2.41, 2.41, 2.42, 2.42]}}}, "hops": [{"from": "A", "to": "B", "top, eV": null, "note": "No saddle was shown to join these forms. The path is a learned potential's or a straight one, which DFT checked only by single points."}, {"from": "B", "to": "C", "in which": "the guest moves 1.56 Å", "top, eV": 2.03}, {"from": "C", "to": "D", "top, eV": null, "note": "No saddle was shown to join these forms. The path is a learned potential's or a straight one, which DFT checked only by single points."}, {"from": "D", "to": "C", "top, eV": null, "note": "No saddle was shown to join these forms. The path is a learned potential's or a straight one, which DFT checked only by single points."}, {"from": "C", "to": "B", "in which": "the guest moves 1.56 Å", "top, eV": 2.03}, {"from": "B", "to": "A", "top, eV": null, "note": "No saddle was shown to join these forms. The path is a learned potential's or a straight one, which DFT checked only by single points."}]}, "run_times": ["a perfect crystal, relaxed in r²SCAN in VASP, 5 runs (1 to 5 atoms): 50 to 1,360 s each on 32 vCPUs (AMD EPYC).", "a perfect crystal, relaxed in PBEsol in VASP, 4 runs (1 to 5 atoms): 27 to 375 s each on 32 vCPUs (AMD EPYC).", "a perfect crystal, relaxed in RPBE in VASP, 4 runs (1 to 5 atoms): 27 to 685 s each on 32 vCPUs (AMD EPYC, Intel Xeon).", "a perfect crystal, relaxed in r²SCAN+rVV10 in VASP, 4 runs (1 to 5 atoms): 52 to 811 s each on 32 vCPUs (AMD EPYC, Intel Xeon).", "a reference gas, relaxed in r²SCAN in VASP, with its vibrations, 2 runs (2 to 5 atoms): 197 to 443 s each on 16 vCPUs (AMD EPYC).", "a reference gas, relaxed in PBEsol in VASP, with its vibrations, 2 runs (2 to 5 atoms): 195 to 223 s each on 16 vCPUs (AMD EPYC).", "a reference gas, relaxed in RPBE in VASP, with its vibrations, 2 runs (2 to 5 atoms): 90 to 269 s each on 16 vCPUs (AMD EPYC, Intel Xeon).", "a reference gas, relaxed in r²SCAN+rVV10 in VASP, with its vibrations, 2 runs (2 to 5 atoms): 550 to 2,214 s each on 16 vCPUs (AMD EPYC).", "single points in r²SCAN and r²SCAN+rVV10 in VASP, with Bader charges by critic2, and r²SCAN's levels on the fine mesh, 5 runs (125 to 126 atoms): 3,162 to 7,328 s each on 32 vCPUs (AMD EPYC).", "a PBEsol single point in VASP, on the coarse mesh, 5 runs (125 to 126 atoms): 640 to 1,027 s each on 16 vCPUs (AMD EPYC, Intel Xeon).", "a RPBE single point in VASP, on the coarse mesh, 5 runs (125 to 126 atoms): 702 to 1,156 s each on 16 vCPUs (AMD EPYC).", "a search for forms and paths with the learned potential PET-MAD-S 1.6, which only proposes structures (126 atoms): 593 s on 8 vCPUs (Intel Xeon).", "a search for forms and paths with the learned potential PET-OMat-S 1.0, which only proposes structures (126 atoms): 502 s on 8 vCPUs (Intel Xeon).", "the choice of the next runs, with any further paths from the learned potential PET-MAD-S 1.6, 8 runs: 1 to 4 s each on 4 vCPUs (AMD EPYC, Intel Xeon).", "a r²SCAN single point in VASP, to screen a proposed structure, 25 runs (126 atoms): 389 to 1,250 s each on 16 vCPUs (AMD EPYC, Intel Xeon).", "a r²SCAN relaxation in VASP, with the guest's force constants (126 atoms): 2,872 s on 32 vCPUs (AMD EPYC).", "a r²SCAN search for a saddle in VASP, with the guest's force constants and a descent to its ends, 6 runs (126 atoms): 2,427 to 5,117 s each on 32 vCPUs (AMD EPYC, Intel Xeon).", "a r²SCAN search for a saddle in VASP, from an elastic band, with the guest's force constants and a descent to its ends (126 atoms): 16,736 s on 32 vCPUs (AMD EPYC).", "PBEsol single points in VASP, with and without spin, 2 runs (126 atoms): 1,256 to 1,988 s each on 16 vCPUs (AMD EPYC)."]}